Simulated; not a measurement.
{"formula": "Pb2VO2(SeO3)2Cl", "space_group": "P2_1", "property": "the gap in a hybrid whose share of exact exchange follows the crystal's screening", "method": {"name": "a dielectric-dependent hybrid, starting from the crystal as relaxed in r²SCAN", "program": "dft", "run_in": "DD-r²SCANH with spin–orbit coupling", "in_general": "DD-r²SCANH is r²SCAN with a share 1/ε∞ of exact exchange at every range. Elements beyond Ni bring spin–orbit coupling, except beside some lanthanides. Zero-point motion, narrowing wide gaps by up to 1 eV, is omitted. Allowing for both, over 39 solids (Riemelmoser et al., 2026, Nat. Commun. 17, 8323) its mean error was 0.1 eV for gaps under 4.5 eV and 0.4 above. HSE06 rivals it only below 2 eV. The DFT code gives the permittivity and the levels, and our own scripts find the band edges among them.", "caveats": ["This hybrid has no fitted number, but its authors chose r²SCAN as its base by agreement with measured band gaps, and this crystal may have been among those compared."]}, "notes": ["The DFT code calculated the crystal as relaxed in r²SCAN, with no atom moved, in the dielectric-dependent hybrid DD-r²SCANH, which here is r²SCAN with 21.8% exact exchange at every range."], "structure": {"cell": {"a": 8.404, "b": 5.297, "c": 10.774, "beta": 112.11}, "sites": [["Pb", "2a", 0.1771, 0, 0.1862], ["Pb", "2a", 0.2982, 0.4585, 0.5028], ["V", "2a", 0.3517, 0.4724, 0.94], ["Se", "2a", 0.1265, 0.963, 0.8052], ["Se", "2a", 0.4897, 0.4534, 0.2737], ["Cl", "2a", 0.1212, 0.9408, 0.4424], ["O", "2a", 0.0864, 0.4136, 0.2555], ["O", "2a", 0.1352, 0.2333, 0.8939], ["O", "2a", 0.1843, 0.7366, 0.934], ["O", "2a", 0.3268, 0.3848, 0.127], ["O", "2a", 0.3341, 0.5108, 0.7862], ["O", "2a", 0.4188, 0.709, 0.334], ["O", "2a", 0.4409, 0.2278, 0.3698], ["O", "2a", 0.4734, 0.1547, 0.969]], "relaxed_in": "r²SCAN", "starting_structure": "a measured one from the Crystallography Open Database"}, "values": {"band_gap_by_DD-r²SCANH_in_eV": 3.13, "excess_of_the_least_direct_gap_over_the_band_gap_by_DD-r²SCANH_in_eV": 0.15, "electronic_permittivity_by_r²SCAN": 4.59}, "notes_on_the_results": {"notes": ["That share is the inverse of the electronic permittivity, which by perturbation theory in r²SCAN is 4.59, the mean of the principal values 4.07, 4.67 and 5.03.", "Band gap in DD-r²SCANH, with spin–orbit coupling: 3.13 eV, indirect, from a point near k = (0, 0.36, 0.5) to Γ. The least direct gap is 3.28 eV, at the zone-boundary point k = (0, 0, 0.5). Without the coupling the band gap is the same. The change that the coupling makes was found on a coarser k-mesh. Here k is in the reciprocal axes of the conventional cell."]}, "run_times": {"this_calculation": ["r²SCAN DFPT permittivity and Born charges with their ground state (28 atoms, 36 k-points, further k-points of its own for the field's response): 44 s on 16 vCPUs (AMD EPYC).", "r²SCAN-based global hybrid single point with band energies, 2 runs (28 atoms, bands at 7 k-points): 2.3 min (12 k-points) and 12 min (30 k-points) on 16 vCPUs.", "r²SCAN+SOC single point with band energies (28 atoms, 12 k-points, with a search for the band edges over many further k-points): 29 s on 16 vCPUs (AMD EPYC).", "r²SCAN-based global hybrid+SOC single point with band energies (28 atoms, 12 k-points, bands at 3 k-points): 21 min on 32 vCPUs (Intel Xeon).", "Together these used 15 vCPU-hours."]}}